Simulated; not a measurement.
{"formula": "Al2SbAs", "space_group": "P-4m2", "property": "point defect", "of": {"defect": "Mn on Al's site"}, "method": {"name": "HSE06 supercell at one k-point, with the atoms relaxed from where r²SCAN+rVV10 left them after a search in PBEsol, and corrected for its size, with r²SCAN+rVV10's changes of energy in a larger supercell of 96 atoms", "program": "VASP 6.6.1, with our DFT code for the band gap and the permittivities, and pydefect 0.10.1 for the correction", "known_error": "Twelve levels of V to Ni in five semiconductors, none an oxide or halide, lay 0.2 eV too near the valence band on average and up to 0.75; those tests had no larger supercell and no relaxation in the hybrid."}, "notes": ["Charges from +4 to −2 were calculated, in a supercell of 48 atoms whose images lie 11.1 Å apart. There, at one mean-value k-point, away from Γ, VASP relaxed 40 defect structures with PBEsol, and then, with r²SCAN+rVV10, the best at each charge that the defect held. A relaxation stops, often at its first step in the second functional, once it is predicted to gain under 4 meV more in the first or 8 meV in the second, and that gain is counted. One that runs out of steps may have up to 50 meV left. The size correction (after Kumagai and Oba) uses a static permittivity of 11.0 to 11.2 by axis.", "Where Mn has a partly filled d or f shell, its levels are less sure, since its starting structures and spins are r²SCAN's, and a hybrid too can misplace such a shell.", "Only the nearest neighbours are listed, so longer bonds may be left out.", "The remaining notes are on the crystal's structure and ground state.", "Without spin–orbit coupling, a narrow gap in r²SCAN+rVV10 of a compound of Sb, Te, Hg or Tl can be too wide as well as too narrow.", "With spin–orbit coupling a gap in r²SCAN+rVV10 is usually too narrow, so it needn't be nearer the real one than the gap without."], "caution": "Some of these results are doubtful; see the notes after them.", "values": {"host_band_gap_eV": 1.38, "stable_charges": [0, -1], "further_charges_may_be_stable": true, "transition_levels": [{"charges": "0/-1", "above_valence_band_eV": 0.52, "below_conduction_band_eV": 0.86}], "capture_of_a_carrier": {"charge_before": 0, "captures": "electron", "zero_phonon_line_eV": 0.86, "relaxation_energy_eV": 0.18, "mean_phonon_energy_meV": 35, "huang_rhys_factor": 5.0, "classical_barrier_to_nonradiative_capture_eV": 0.66, "emission_peak_if_radiative_eV": 0.68, "emission_width_at_300_K_eV": 0.24}}, "structure": {"cell": {"a": 4.177, "c": 5.92}, "sites": [["Al", "2g", 0, 0.5, 0.2692], ["Sb", "1a", 0, 0, 0], ["As", "1c", 0.5, 0.5, 0.5]], "relaxed_in": "r²SCAN+rVV10", "starting_structure": "an ordered model of a disordered alloy, made by putting other elements into a structure from the Materials Project or the Crystallography Open Database and relaxing it with the learned potential PET-OMat"}, "ground_state": {"method": "r²SCAN+rVV10", "program": "our DFT code", "energy_above_hull_meV_per_atom": 37, "magnetic_order": "none"}, "repeats": [{"of": "the study of a defect in HSE06", "report": ["Our DFT code repeated one HSE06 run for each charge that counts, on the structure that was picked from VASP's runs, with its own PAW files. Counting from the valence-band top, it has (0/−1) at 0.53 eV (0.52 eV). The defect's emission peaks at 0.69 eV (0.68 eV). The band is 0.24 eV wide (0.24 eV) at 300 K, but that keeps the phonons' energy from VASP's forces. The light is that of the transition that was picked from VASP's levels, and its relaxation is 0.17 eV (0.18 eV). VASP's values are in brackets. The relaxations, the gap, the step from the supercell's k-point to the true valence-band top and the permittivity weren't repeated. Our DFT code's orbitals weren't examined, so VASP's runs decide which states count. The larger supercell wasn't repeated, so our DFT code's energies are the first one's, with the changes that VASP found in the larger.", "VASP finds no donor level, and the states that our DFT code repeated give none."], "run_times": {"this_calculation": ["Our DFT code, HSE06 single point, 5 runs (48 atoms, 1 k-point): from 39 s to 1.7 min (spin-polarised, charged cell) on 16 vCPUs (AMD EPYC), summing to 7.1 min.", "pydefect, finite-size charge corrections, 3 runs: 2 s each on 4 vCPUs (AMD EPYC), summing to 6 s.", "Our DFT code, r²SCAN+rVV10 single point with band energies (4 atoms, 245 k-points, bands at 26 k-points): 8 s on 4 vCPUs (AMD EPYC).", "Together these used 1.9 vCPU-hours."]}}], "notes_on_the_results": {"notes": ["VASP then relaxed the perfect cell and five of the defect's structures in HSE06, on the same lattice but without dispersion forces. The perfect cell's atoms moved by up to 0.01 Å, which gained 0.01 eV, and the defect's structures were given the same moves beforehand. The valence-band top is the perfect cell's highest level, moved by r²SCAN's step from its k-point to the true top. The gap of 1.38 eV is HSE06's by our DFT code on r²SCAN's structure, plus the 0.05 eV by which relaxing widened it at the cell's k-point. These values leave out spin–orbit coupling, which narrows the ground state's gap by 0.17 eV.", "With r²SCAN+rVV10, VASP also relaxed the states that are stable or nearly so in a larger supercell, of 96 atoms whose images lie 14.5 Å apart, and corrected them likewise. That changed their energies by −0.12 eV at +1, +0.06 eV at 0 and +0.01 eV at −1. HSE06 wasn't run in that cell, and its energies at those charges are given the same changes.", "As the Fermi level rises through the gap, the defect's charge goes from 0 to −1. (0/−1) lies 0.52 eV above the valence-band top and 0.86 eV below the conduction-band bottom. No positive state was found to be stable in the gap (though the crossing (+1/0) lies only 0.06 eV inside the valence band).", "Counting from the valence-band top, the study from r²SCAN+rVV10's energies, in HSE06's gap of 1.33 eV on r²SCAN's structure, has (0/−1) at 0.61 eV.", "At a charge of 0, with four unpaired electrons and 89% of the atoms' spin on one Mn, it has 2 As at 2.53 Å and 2 Sb at 2.72 Å, where Al had 2 As at 2.50 Å and 2 Sb at 2.62 Å. At a charge of −1, with five unpaired electrons and 97% of the atoms' spin on one Mn, it has 2 As at 2.55 Å and 2 Sb at 2.70 Å, where Al had 2 As at 2.50 Å and 2 Sb at 2.62 Å.", "In HSE06 some of the charge is in a band at a charge of +2, so that state is left out.", "At a charge of +4 the run of a structure that isn't among the stable ones in r²SCAN didn't finish soundly, and is left out.", "The defect's own relaxation in HSE06 gained 0.07 eV at +1, 0.03 eV at 0 and 0.02 eV at −1.", "At a charge of 0 the defect can capture an electron from the conduction-band bottom, which frees 0.86 eV. The atoms then move, by 1.7 amu^½ Å in mass-weighted distance, and give 0.18 eV to phonons, so the emission peaks at 0.68 eV. Of that relaxation, 0.04 eV is the correction for the cell's size, mostly for the ions' polarisation beyond it. The motion and its forces are only those within the cell. By the forces that set off that motion, the phonons' mean energy is 35 meV, and so the Huang–Rhys factor is 5.0. That makes the band 0.19 eV wide at half its height in the cold, and 0.24 eV at 300 K. The two states' parabolas cross 0.66 eV up, which is the classical barrier to capture without light. Any error in HSE06's gap passes into these energies. Stiff modes rule the phonons' mean energy, so the Huang–Rhys factor is a lower bound. This isn't the light of a transition within Mn's own d or f shells, which wasn't calculated. In our one test, HSE06 put the emission of C in GaN 0.6 eV too low."]}, "run_times": {"this_property": ["Our DFT code, r²SCAN single point, 2 runs (4 atoms): 5 s (96 k-points) and 9 s (392 k-points) on 4 vCPUs (AMD EPYC).", "Our DFT code, r²SCAN single point with band energies, 3 runs (4 atoms): from 5 s (96 k-points, bands at 78 k-points) to 5 s (245 k-points, bands at 4 k-points) on 4 vCPUs (AMD EPYC), summing to 15 s.", "Our DFT code, HSE06 single point with band energies (4 atoms, 245 k-points, bands at 4 k-points): 29 s on 16 vCPUs (AMD EPYC).", "Our DFT code, r²SCAN DFPT Γ-point phonons, permittivity and Born charges with their ground state (4 atoms, 216 k-points, 1,000-point k-mesh for the density and further k-points of its own for the field's response): 54 s on 4 vCPUs (AMD EPYC).", "pydefect, finite-size charge corrections, 44 runs: 1 to 3 s each on 4 vCPUs, summing to 89 s.", "Its runs, timed or not, include those on the perfect crystal, and the semilocal search for the defect's structures."]}}